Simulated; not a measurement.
{"formula": "BaLa4Cr4TiO15", "space_group": "Cmmm", "property": "altermagnetism and spin splitting", "method": {"name": "r²SCAN+U (U = 1 eV on Cr and 1.4 eV on Ti)", "program": "dft", "known_error": "Its classing of a given order agreed with a second analysis for all 137 antiferromagnets in our tests, so it is as sure as the calculated order and structure."}, "notes": ["The remaining notes are on the crystal's structure and ground state.", "In our tests on oxides, the gap in r²SCAN with a U missed measured ones by 0.5 eV on average, and was about as often too wide as too narrow.", "r²SCAN+U can choose the wrong magnetic order, or give one to a crystal that really has none."], "values": {"is_altermagnet": false, "largest_spin_moment_within_a_sphere_μB": 2.33}, "structure": {"cell": {"a": 5.537, "b": 27.493, "c": 3.899}, "sites": [["Ba", "2a", 0, 0, 0], ["La", "4i", 0, 0.1997, 0], ["La", "4i", 0, 0.3969, 0], ["Cr", "4j", 0, 0.101, 0.5], ["Cr", "4j", 0, 0.2994, 0.5], ["Ti", "2c", 0.5, 0, 0.5], ["O", "2b", 0.5, 0, 0], ["O", "4f", 0.25, 0.25, 0.5], ["O", "4i", 0, 0.1049, 0], ["O", "4i", 0, 0.3004, 0], ["O", "8q", 0.2375, 0.4478, 0.5], ["O", "8q", 0.2498, 0.3492, 0.5]], "relaxed_in": "r²SCAN+U (U = 1 eV on Cr and 1.4 eV on Ti)", "starting_structure": "a calculated one from the Materials Project"}, "ground_state": {"method": "r²SCAN+U", "program": "dft", "energy_above_hull_meV_per_atom": 29, "magnetic_order": "antiferromagnetic"}, "notes_on_the_results": {"notes": ["In the calculated order, spins are opposed in all of the Cr2–Cr2 pairs at 3.88 Å and in all of the Cr1–Cr2 pairs at 3.89 Å. An element's sites are numbered as they come in the structure. The real crystal's pattern can be another.", "It isn't an altermagnet, since a translation takes one spin's atoms to the other's, which makes the two spins' bands the same at every k-point. None of the orders that were searched is one."]}}